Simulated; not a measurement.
{"property": "migration barrier of a dopant or an impurity", "host": "ZnS", "host_structure": "zinc-blende", "guest": "Cl", "defect": "interstitial Cl", "charge": 1, "unpaired_electrons": 0, "choice_of_charge": "A rough first look in r²SCAN tried the charges +1 and −1. This one was taken as the lowest of those over part of the gap. It needn't be the stable one at a given Fermi level.", "definition": "The highest point of the lowest path that was found on which the guest can travel without end in at least one direction, counted from the defect's lowest form (a form is a relaxed local minimum), at a fixed charge and spin. As for diffusion in equilibrium, the path needn't pass through that form, though a guest that starts there has to get out of it first. The guest may take a host atom's site while that atom stays beside it (within 3.3 Å for the lowest form, unless the path has a lower one, and about 4.7 Å on the way, or 0.3 Å more in the larger cell). It leaves out the energy to form the defect, and any trapping at others.", "method": "Plane-wave PAW DFT in our DFT code, on the host's r²SCAN lattice, with the supercell fixed and all atoms free. Forms were relaxed from many starts and joined by climbing-image elastic bands, in r²SCAN at 420 eV, in 64 sites with 2×2×2 k-points. The search then went on from its low forms and hops in 216 sites with one mean-value k-point. In all it took 95 relaxations and 60 bands in r²SCAN. r²SCAN's barrier is from single points on the deciding structures, at 520 eV with 2×2×2 k-points. HSE06's adds to each of those the change from r²SCAN to HSE06 in the 64-site cell, where both relaxed the forms and the bands. HSE06 had no search of its own. The barrier has no spin polarisation. Single points at 420 eV, with the searches' k-points, then tested the lowest form and the highest saddle against r²SCAN's triplet and, if that lay under 2.5 eV above, against a start with opposite spins. Warnings about magnetism can come from those. A charged cell has a uniform background, and no correction, which would nearly cancel in a barrier. There is no zero-point, thermal, spin–orbit or added dispersion term.", "known_errors": "Against measured barriers of interstitials, r²SCAN missed 13 in covalent semiconductors, mostly silicon, by 0.11 eV on average (at worst 0.75 too low); 5 of H, Li and He in TiO₂, SnO₂ and In₂O₃ by 0.42 eV on average (at worst 1.15 too low); and 10 loosely measured ones, most in nitrides, by 0.43 eV on average (at worst 1.15 too low). HSE06 did about as well. None was of a halogen or in HfO₂, ZrO₂ or Al₂O₃, and a measured barrier can include trapping or be along a harder direction. The search can miss a lower form or path. A second one, with other random starts and twice the effort, moved 3 of 97 barriers by over 0.1 eV. VASP, on the same structures, came within 0.02 eV of 18 r²SCAN barriers of closed-shell defects in hosts with a gap, on average, and 0.11 at worst.", "migration_barrier_eV": {"r2SCAN": 0.72, "HSE06": 0.89}, "r2SCAN_barrier_is_for_travel": "in all three dimensions", "directions": {"about": "These are r²SCAN's as relaxed, and those by extent count from form A. Directions and planes are in the conventional cell, and stand for their equivalents, which together may span more dimensions than one path does. All but the lowest had a lighter search, and so are upper bounds.", "r2SCAN_barriers_by_extent_of_travel_eV": {"in all three dimensions": 0.73}, "if_it_never_rests_on_a_host_site": {"r2SCAN_barrier_eV": 0.35, "from_a_form_whose_r2SCAN_energy_is_eV": 0.37, "which_is": "Cl between the sites. Nearest to the guest are 1 S at 2.06 Å and 1 Zn at 2.35 Å."}}, "path": {"about": "Structures and energies here are r²SCAN's as relaxed, before the final single points, and energies count from form A. A letter stands for all of a form's copies by symmetry, and a hop may be taken either way. Up to five of the lowest forms are listed, with those on the path. Other atoms than those named may lie well off their sites.", "forms": {"A": {"r2SCAN_energy_eV": 0.0, "is": "Cl 0.6 Å from a site of S, with a displaced S atom 2.7 Å from it. Nearest to the guest are 3 Zn at 2.39 to 2.51 Å and 1 S at 2.73 Å."}, "B": {"r2SCAN_energy_eV": 0.37, "is": "Cl between the sites. Nearest to the guest are 1 S at 2.06 Å and 1 Zn at 2.35 Å."}}, "hops": [{"hop": 1, "between": ["B", "A"], "largest_moves": "S by 1.5 Å and Cl by 0.7 Å", "r2SCAN_energies_along_it_eV": [0.39, 0.42, 0.5, 0.58, 0.37, 0.09, 0.01]}, {"hop": 2, "between": ["B", "B"], "largest_moves": "Cl by 1.8 Å and S by 1.3 Å", "r2SCAN_energies_along_it_eV": [0.37, 0.5, 0.73, 0.59, 0.47, 0.51, 0.48, 0.39], "is_the_highest": true}, {"hop": 3, "between": ["B", "B"], "largest_moves": "Zn by 1.4 Å and Cl by 1.2 Å", "r2SCAN_energies_along_it_eV": [0.37, 0.6, 0.69, 0.6, 0.37]}], "a_sequence_of_hops_that_repeats": [1, 2, 3, 1], "at_the_highest_saddle": "Nearest to the guest are 1 S at 2.01 Å and 2 Zn at 2.50 Å."}, "r2SCAN_as_relaxed_by_sites_in_the_supercell_eV": {"64": 0.72, "216": 0.73, "64, for the larger cell's form and saddle": 0.72}, "structures": {"about": "The cells are the host's r²SCAN ones. The atoms are those within 4.5 Å of the guest, in Å from it, as r²SCAN relaxed them. The saddle needn't lie beside the lowest form.", "space_group": "F-43m (216)", "conventional_cell_ang": [[5.389, 0.0, 0.0], [0.0, 5.389, 0.0], [0.0, 0.0, 5.389]], "supercell_ang": [[0.0, -16.167, 0.0], [-16.167, 0.0, 0.0], [0.0, 0.0, -16.167]], "lowest_form": ["Cl 0.00 0.00 0.00", "Zn -1.69 -1.19 -1.19", "Zn 1.33 -1.03 1.86", "Zn 1.33 1.86 -1.03", "S -0.05 1.93 1.93", "Zn -2.22 1.75 1.75", "S -0.16 -2.39 -2.39", "S 2.56 -2.32 0.39", "S 2.56 0.39 -2.32", "S -2.90 -2.33 0.39", "S -2.90 0.39 -2.33", "S -0.17 -2.27 3.07", "S -0.17 3.07 -2.27", "Zn 1.19 -3.66 -0.95", "Zn 1.19 -0.95 -3.66", "S 2.62 3.13 0.40", "S 2.62 0.40 3.13", "Zn 3.90 -0.95 -0.96", "Zn -1.51 -3.66 1.73", "Zn -1.51 1.73 -3.66", "S -3.09 0.28 3.17", "S -3.09 3.17 0.28"], "highest_saddle": ["Cl 0.00 0.00 0.00", "S 2.01 0.07 -0.07", "Zn -0.65 1.76 1.65", "Zn -0.65 -1.65 -1.76", "S -1.71 -2.75 -0.06", "S -1.71 0.06 2.75", "S -1.70 0.06 -2.85", "S -1.70 2.85 -0.06", "Zn 2.76 -1.50 1.50", "Zn -3.00 -1.30 1.30", "Zn 2.74 1.63 -1.63", "Zn -2.99 1.41 -1.41", "S 1.10 -2.62 2.62", "S 1.13 2.75 2.64", "S 1.13 -2.64 -2.75", "S 1.10 2.75 -2.75", "Zn -0.24 -1.27 4.00", "Zn -0.24 -4.00 1.27", "S -4.29 0.06 -0.06", "Zn -0.24 4.13 -1.39", "Zn -0.24 1.39 -4.13"]}, "warnings_in_any_run_including_those_set_aside": {"cutoff_below_recommended": "The cutoff of 420 eV is below the recommended 500 eV.", "barrier_in_doubt": "The path is highest at an end point, so it has no barrier, to the accuracy of force_tolerance.", "neb_end_point": "The last end point is at least 0.246 eV higher than another geometry on the same side of the energy maximum, so the barrier from this end point is underestimated.", "lost_moment": "An atom or the cell lost its initial magnetic moment."}, "run_times": ["a first look at one charge, with several r²SCAN relaxations side by side, in our DFT code (65 atoms): 446 s on 16 vCPUs (AMD EPYC).", "a stretch of the search, which is many r²SCAN relaxations and elastic bands, in our DFT code, 5 runs (65 to 217 atoms): 235 to 6,614 s each on 16 vCPUs (AMD EPYC).", "r²SCAN single point, in our DFT code, 2 runs (65 atoms): 38 to 44 s each on 16 vCPUs (AMD EPYC).", "r²SCAN single point, at the higher cutoff and on the finer mesh, in our DFT code, 3 runs (217 atoms): 372 to 546 s each on 16 vCPUs (AMD EPYC).", "relaxations in r²SCAN and then in HSE06, in our DFT code (65 atoms): 191 s on 16 vCPUs (AMD EPYC).", "elastic bands in r²SCAN and then in HSE06, with their ends' relaxations, in our DFT code, 2 runs (65 atoms): 708 to 915 s each on 16 vCPUs (AMD EPYC).", "HSE06 single point, in our DFT code (65 atoms): 146 s on 16 vCPUs (AMD EPYC).", "r²SCAN single points that test a closed shell against spin-polarised states, in our DFT code (217 atoms): 695 s on 16 vCPUs (Intel Xeon).", "r²SCAN and HSE06 single points that test a closed shell against spin-polarised states, in our DFT code, 2 runs (65 atoms): 415 to 477 s each on 16 vCPUs (AMD EPYC)."]}